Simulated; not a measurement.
{"formula": "PrCo(CN)6", "space_group": "P6_3/mmc", "property": "orbital make-up of the electronic states", "method": {"name": "r²SCAN, with Löwdin's projections of the states", "program": "our DFT code", "known_error": "In our tests on 61 crystals, our DFT code and VASP agreed within 0.05 eV on a centre and 1 point on a share nine times in ten, but another choice of orbitals often changes a share by 10 to 60% of itself, and typically moves a centre by 0.1 eV, or by 0.3 for an early metal's d and 0.7 for a metal's p."}, "notes": ["Our DFT code projects the states on free atoms' orbitals, made orthogonal by Löwdin's method, and our own script averages over energy, so counts and shares are approximate.", "A shell's centre is the mean energy of the middle 80% of its filled states, over all its element's atoms, and its marks are the means around their 10% and 90% points. Its count includes its share of the bonds, so a formally empty shell has one too.", "What a shell has below the lowest energy that is counted, as in the 2s bands of N, O and F, is left out, so its count can be short.", "Energies are from the valence-band top, and states are counted down to −12 eV. A shell may have gaps between its marks, so its centre is a mean and needn't be a level. Weight in a distant band can pull a mark far out, and the centre too.", "The shares of the highest filled and the lowest empty state are means over any states that are degenerate with them. Those within 0.3 eV can differ, since a flatter band nearby can outweigh that state.", "The rest of the states lies in shells that aren't named, such as most elements' outer s, or in no orbital, as between the atoms. Most metals' empty p shells aren't projected on, so their neighbours' counts and shares take in part of that weight.", "The d shell of Pr is wide enough to take in part of the neighbours' states, so its weight in the filled states can be too high.", "The remaining notes are on the crystal's structure and ground state.", "Pr is calculated as trivalent, with its 4f electrons held in the core, so their moment and levels are left out. Its PAW file is pslibrary's, regenerated with an added f projector that was set by agreement with VASP.", "The gap in r²SCAN is usually too narrow, but the 4f levels that are left out, above all Pr's and Tb's, can really lie inside a wide gap, and make the real one narrower still.", "r²SCAN puts the magnetic metals Cr, Fe and Co too low in energy beside many of their compounds, so this crystal's energy above the hull may be too high."], "structure": {"cell": {"a": 7.628, "c": 13.257}, "sites": [["Pr", "2c", "1/3", "2/3", 0.25], ["Co", "2a", 0, 0, 0], ["C", "12k", 0.1151, 0.2302, 0.0816], ["N", "12k", 0.1861, 0.3722, 0.1329]], "relaxed_in": "r²SCAN", "starting_structure": "a calculated one from the Materials Project"}, "values": {"filled_shells": {"Pr 5d": {"electrons_per_atom": 1.2, "centre_eV": -3.29, "lower_mark_eV": -5.3, "upper_mark_eV": -1.4}, "Co 3d": {"electrons_per_atom": 7.6, "centre_eV": -1.61, "lower_mark_eV": -4.8, "upper_mark_eV": -0.1}, "C 2p": {"electrons_per_atom": 2.4, "centre_eV": -2.69, "lower_mark_eV": -5.8, "upper_mark_eV": -1.1}, "N 2p": {"electrons_per_atom": 3.6, "centre_eV": -2.15, "lower_mark_eV": -4.4, "upper_mark_eV": -0.7}}, "shares_within_0.3_eV_of_the_valence_band_top_percent": {"Co 3d": 68, "N 2p": 28, "C 2p": 3, "Pr 5d": 1, "the rest": 1}, "shares_within_0.3_eV_of_the_conduction_band_bottom_percent": {"Co 3d": 33, "C 2p": 18, "Pr 5d": 18, "N 2p": 3, "the rest": 28}, "shares_of_the_highest_filled_state_percent": {"Co 3d": 66, "N 2p": 29, "C 2p": 4}, "shares_of_the_lowest_empty_state_percent": {"Pr 5d": 49, "C 2p": 34, "Co 3d": 8, "N 2p": 8, "the rest": 2}}, "ground_state": {"method": "r²SCAN", "program": "our DFT code", "energy_above_hull_meV_per_atom": 245, "magnetic_order_without_4f_moments": "none"}, "run_times": {"this_property": ["Our DFT code, r²SCAN single point with density of states (28 atoms, 48 k-points, 405-point k-mesh for the density of states): 35 s on 16 vCPUs (AMD EPYC)."]}}